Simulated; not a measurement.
{"material": "PtGe on 4H-SiC(000-1)", "family": "contacts to silicon carbide", "design": {"semiconductor": "4H-SiC", "face": "(000-1)", "contact": "PtGe"}, "name": "PtGe on 4H-SiC(000-1)", "semiconductor": "4H-SiC", "semiconductor_face": "(000-1)", "contact": "PtGe", "contact_structure": "MnP type", "contact_space_group": "Pnma", "spin": "none, so any magnetic order is left out", "terminating_element": null, "segregated_element": null, "method": "Periodic cells of alternating semiconductor and contact, each with two interfaces and its own orientation of the contact, which takes the strain. The learned potential PET-MAD chose each cell's endings and arrangement. Our DFT code then relaxed all but the semiconductor's middle in r²SCAN (PAW, 480 eV). A barrier joins r²SCAN's Fermi level to the bulk's HSE06 band edges through the electrostatic potential in that middle, with spin–orbit coupling in the valence edge. It is the named face's, and the interface energy is the mean of that face's and the opposite one's. The interface energy is against the bulk semiconductor and the strained contact, whose strain energy is the learned potential's, at the chemical potentials given, which are in the middle of any range that is left free, and against the pure element for any added atoms. That with no reservoir has each cell at the potentials that favour it least, of those that the two crystals allow. A relaxation has settled once its forces are under 0.12 eV/Å and the next step promises under 0.03 eV, or once they are under 0.35 eV/Å and two steps have gained under 0.03 eV.", "check_against_measurements": {"summary": "This method failed its comparison with measurements on such contacts. Against 8 published barriers of cleanly laid or reacted contacts on bare 6H-SiC, it was 0.39 eV off (root mean square), and 0.18 eV too high on average. Seven more, on oxygen-covered 3C-SiC, were 0.71 eV too low. Over all 15, the difference between two contacts was 0.51 eV off, which is worse than the 0.41 eV of predicting none, and had the right sign in only 12 of 23 pairs that differ by 0.2 eV or more. Most compounds, and interface energies, are unchecked. The calculated gaps are 0.11 to 0.14 eV under the measured ones in Hara's thesis (Kyoto University). So these values are this method's, and aren't known to be a real contact's.", "properties": {}}, "notes": ["on this polar face the barrier is rough, as the potential's slope in the semiconductor's middle is followed in a straight line to the face", "every interface is clean and at 0 K; the search lets the outer 3 to 4 Å of each crystal mix, which for a reactive metal can take up most or all of the contact, as that may be only 11 Å thick", "the search is short and can miss the lowest arrangement, and the barriers have no image lowering or band bending", "the k-mesh is shifted to leave out the zone's centre, so states at a band's very edge aren't sampled; a negative barrier means that the Fermi level lies in the band, and its size is rough", "VASP supplied the band edges' small steps from the k-mesh to the true extrema, and the spin–orbit shift", "the search could add or remove outer atoms, so the element that meets the contact needn't be the one that usually ends this face"], "electron_barrier_eV": 1.02, "hole_barrier_eV": 2.12, "hse06_band_gap_eV": 3.14, "interface_energy_J_per_m2": 1.27, "interface_energy_with_no_reservoir_J_per_m2": 2.05, "values_are": "means over the cells", "cells_without_a_result": 0, "barrier_standard_error_eV": 0.19, "barrier_standard_error_is": "from the 0.27 eV by which such a contact's cells usually scatter", "chemical_potentials_against_the_elements_eV": {"Si": -0.36, "C": -0.36, "Pt": -0.47, "Ge": -0.47}, "cells": [{"contact_face": "(100)", "contact_strains_percent": [0.5, -4.4], "area_angstrom2": 65.5, "formula": "C62Ge24Pt30Si72", "electron_barrier_eV": 1.02, "hole_barrier_eV": 2.11, "interface_energy_J_per_m2": 1.09, "rough_electron_barrier_at_the_opposite_face_eV": 1.95, "k_mesh": [4, 4, 1], "largest_force_eV_per_angstrom": 0.055, "relaxation_settled": true, "thickest_mixed_layer_angstrom": 0.0, "contact_atoms": 54, "contact_atoms_over_3.6_angstrom_from_the_semiconductors": 36, "structure_from_the_learned_potential": {"lattice_angstrom": [[6.152, 0.0, 0.0], [0.0, 10.655, 0.0], [1.479, 4.464, 35.9]], "species": ["Pt", "Pt", "Pt", "Pt", "Pt", "Pt", "Ge", "Ge", "Ge", "Ge", "Ge", "Ge", "Pt", "Pt", "Pt", "Pt", "Pt", "Pt", "Si", "Si", "Si", "Si", "Si", "Si", "Si", "Si", "C", "C", "C", "C", "C", "C", "Si", "Si", "Si", "Si", "Si", "Si", "Si", "C", "C", "C", "C", "C", "C", "C", "C", "Si", "Si", "Si", "Si", "Si", "Si", "Si", "Si", "Si", "C", "C", "C", "C", "C", "C", "C", "C", "Si", "Si", "Si", "Si", "Si", "Si", "Si", "Si", "C", "C", "C", "C", "C", "C", "C", "C", "Si", "Si", "Si", "Si", "Si", "Si", "Si", "Si", "C", "C", "C", "C", "C", "C", "C", "C", "Si", "Si", "Si", "Si", "Si", "Si", "Si", "Si", "C", "C", "C", "C", "C", "C", "C", "C", "Si", "Si", "Si", "Si", "Si", "Si", "Si", "Si", "C", "C", "C", "C", "C", "C", "C", "C", "Si", "Si", "Si", "Si", "Si", "Si", "Si", "Si", "C", "C", "C", "C", "C", "C", "C", "C", "Si", "Si", "Si", "Si", "Si", "Si", "Si", "Si", "Pt", "Pt", "Pt", "Pt", "Pt", "Pt", "Ge", "Ge", "Ge", "Ge", "Ge", "Ge", "Pt", "Pt", "Pt", "Pt", "Pt", "Pt", "Ge", "Ge", "Ge", "Ge", "Ge", "Ge", "Pt", "Pt", "Pt", "Pt", "Pt", "Pt", "Ge", "Ge", "Ge", "Ge", "Ge", "Ge"], "cartesian_positions_angstrom": [[4.873, 7.863, -15.609], [1.216, 2.638, -15.528], [1.2, 9.663, -15.49], [4.949, 4.466, -15.508], [1.123, 6.179, -15.361], [5.07, 0.833, -15.309], [3.684, 2.646, -14.409], [3.387, 6.149, -14.368], [3.635, 9.715, -14.405], [0.305, 7.93, -13.542], [0.444, 4.471, -13.492], [0.313, 0.924, -13.194], [4.137, 7.86, -12.775], [1.93, 2.7, -12.742], [1.851, 9.715, -12.722], [4.282, 4.614, -12.581], [4.312, 1.016, -11.802], [1.556, 6.287, -11.851], [4.426, 3.108, -10.732], [5.737, 5.328, -10.766], [1.397, 8.397, -10.711], [2.587, 10.608, -10.63], [2.755, 5.53, -9.988], [1.424, 2.755, -10.44], [4.439, 8.082, -10.444], [5.692, 0.243, -10.025], [6.031, 3.658, -9.83], [5.984, 8.988, -9.815], [4.495, 6.321, -9.741], [1.303, 0.984, -9.754], [2.941, 3.638, -9.712], [2.929, 8.966, -9.722], [6.107, 3.59, -7.916], [6.13, 8.872, -7.909], [4.635, 6.245, -7.873], [3.061, 3.537, -7.859], [1.511, 0.916, -7.882], [3.025, 8.905, -7.858], [4.681, 0.838, -7.884], [3.103, 1.743, -7.302], [1.517, 4.409, -7.228], [4.592, 4.462, -7.254], [6.213, 7.088, -7.309], [3.108, 7.135, -7.215], [1.494, 9.79, -7.254], [-0.001, 1.82, -7.234], [4.597, 9.733, -7.228], [1.643, 6.167, -7.884], [3.083, 7.114, -5.34], [4.608, 9.76, -5.346], [3.085, 1.765, -5.372], [4.609, 4.446, -5.357], [0.022, 7.1, -5.375], [1.521, 9.776, -5.357], [-0.004, 1.793, -5.349], [1.528, 4.434, -5.347], [4.625, 6.222, -4.727], [-0.003, 8.872, -4.724], [4.617, 0.885, -4.722], [-0.01, 3.56, -4.71], [1.547, 6.213, -4.72], [3.063, 8.889, -4.713], [1.537, 0.896, -4.728], [3.074, 3.545, -4.729], [4.614, 6.215, -2.832], [0.0, 8.879, -2.832], [4.614, 0.888, -2.832], [0.0, 3.552, -2.832], [1.538, 6.215, -2.832], [3.076, 8.879, -2.832], [1.538, 0.888, -2.832], [3.076, 3.552, -2.832], [6.152, 5.327, -2.209], [1.538, 7.991, -2.209], [0.0, 0.0, -2.209], [1.538, 2.664, -2.209], [3.076, 5.327, -2.209], [4.614, 7.991, -2.209], [3.076, 10.655, -2.209], [4.614, 2.664, -2.209], [6.152, 5.327, -0.315], [1.538, 7.991, -0.315], [0.0, 0.0, -0.315], [1.538, 2.664, -0.315], [3.076, 5.327, -0.315], [4.614, 7.991, -0.315], [3.076, 10.655, -0.315], [4.614, 2.664, -0.315], [4.614, 6.215, 0.315], [0.0, 8.879, 0.315], [4.614, 0.888, 0.315], [0.0, 3.552, 0.315], [1.538, 6.215, 0.315], [3.076, 8.879, 0.315], [1.538, 0.888, 0.315], [3.076, 3.552, 0.315], [4.614, 6.215, 2.203], [0.0, 8.879, 2.203], [4.614, 0.888, 2.203], [0.0, 3.552, 2.203], [1.538, 6.215, 2.203], [3.076, 8.879, 2.203], [1.538, 0.888, 2.203], [3.076, 3.552, 2.203], [3.076, 7.103, 2.826], [4.614, 9.767, 2.826], [3.076, 1.776, 2.826], [4.614, 4.44, 2.826], [0.0, 7.103, 2.826], [1.538, 9.767, 2.826], [0.0, 1.776, 2.826], [1.538, 4.44, 2.826], [3.077, 7.11, 4.705], [4.615, 9.773, 4.735], [3.074, 1.779, 4.724], [4.612, 4.43, 4.718], [-0.006, 7.102, 4.721], [1.542, 9.758, 4.724], [-0.002, 1.769, 4.707], [1.544, 4.446, 4.718], [4.593, 6.208, 5.334], [0.001, 8.876, 5.375], [4.612, 0.903, 5.38], [0.013, 3.536, 5.325], [1.548, 6.235, 5.34], [3.083, 8.872, 5.372], [1.533, 0.882, 5.34], [3.07, 3.551, 5.383], [0.033, 3.541, 7.196], [1.53, 0.876, 7.21], [4.587, 6.184, 7.213], [1.544, 6.243, 7.223], [6.148, 8.867, 7.27], [4.604, 0.922, 7.286], [3.095, 8.865, 7.271], [3.065, 3.555, 7.288], [0.006, 5.319, 7.691], [3.08, 0.0, 7.839], [6.124, 0.006, 7.872], [4.627, 7.945, 7.89], [4.644, 2.724, 7.892], [1.533, 2.625, 7.919], [3.043, 5.324, 7.926], [1.54, 8.009, 7.946], [0.128, 5.451, 9.553], [2.663, 10.595, 9.674], [4.92, 3.274, 9.686], [4.94, 7.452, 9.697], [0.194, 0.047, 9.73], [2.502, 5.277, 9.796], [1.711, 8.403, 9.853], [1.623, 2.189, 9.818], [3.181, 7.024, 11.203], [3.119, 3.398, 11.139], [5.808, 1.809, 11.24], [5.863, 8.964, 11.222], [5.404, 5.016, 11.758], [3.504, 0.246, 11.801], [1.04, 3.556, 12.646], [0.834, 6.934, 12.446], [1.144, 0.061, 12.638], [4.071, 8.9, 13.148], [4.113, 1.903, 13.472], [3.924, 5.371, 13.565], [0.228, 8.866, 14.218], [0.315, 1.803, 14.413], [2.639, 3.576, 14.584], [2.586, 7.259, 14.27], [0.279, 5.373, 14.588], [2.737, -0.029, 14.594], [4.981, 7.174, 15.534], [5.093, -0.055, 15.552], [5.064, 3.57, 15.682], [1.893, 8.816, 16.241], [1.968, 1.751, 16.365], [1.946, 5.358, 16.406], [3.356, 7.128, 17.418], [3.351, -0.075, 17.44], [3.341, 3.548, 17.517], [5.744, 8.844, 17.42], [5.752, 1.737, 17.408], [5.724, 5.347, 17.55], [0.988, 7.107, 18.609], [1.012, -0.054, 18.516], [0.953, 3.547, 18.609], [4.047, 8.889, 19.32], [4.01, 1.701, 19.269], [4.061, 5.306, 19.39]]}, "structure_relaxed_in_r2scan": {"lattice_angstrom": [[6.152, 0.0, 0.0], [0.0, 10.655, 0.0], [1.455, 4.38, 35.862]], "species": ["Pt", "Pt", "Pt", "Pt", "Pt", "Pt", "Ge", "Ge", "Ge", "Ge", "Ge", "Ge", "Pt", "Pt", "Pt", "Pt", "Pt", "Pt", "Si", "Si", "Si", "Si", "Si", "Si", "Si", "Si", "C", "C", "C", "C", "C", "C", "Si", "Si", "Si", "Si", "Si", "Si", "Si", "C", "C", "C", "C", "C", "C", "C", "C", "Si", "Si", "Si", "Si", "Si", "Si", "Si", "Si", "Si", "C", "C", "C", "C", "C", "C", "C", "C", "Si", "Si", "Si", "Si", "Si", "Si", "Si", "Si", "C", "C", "C", "C", "C", "C", "C", "C", "Si", "Si", "Si", "Si", "Si", "Si", "Si", "Si", "C", "C", "C", "C", "C", "C", "C", "C", "Si", "Si", "Si", "Si", "Si", "Si", "Si", "Si", "C", "C", "C", "C", "C", "C", "C", "C", "Si", "Si", "Si", "Si", "Si", "Si", "Si", "Si", "C", "C", "C", "C", "C", "C", "C", "C", "Si", "Si", "Si", "Si", "Si", "Si", "Si", "Si", "C", "C", "C", "C", "C", "C", "C", "C", "Si", "Si", "Si", "Si", "Si", "Si", "Si", "Si", "Pt", "Pt", "Pt", "Pt", "Pt", "Pt", "Ge", "Ge", "Ge", "Ge", "Ge", "Ge", "Pt", "Pt", "Pt", "Pt", "Pt", "Pt", "Ge", "Ge", "Ge", "Ge", "Ge", "Ge", "Pt", "Pt", "Pt", "Pt", "Pt", "Pt", "Ge", "Ge", "Ge", "Ge", "Ge", "Ge"], "cartesian_positions_angstrom": [[4.923, 7.887, -15.567], [1.281, 2.742, -15.592], [1.254, 9.704, -15.547], [4.969, 4.608, -15.48], [1.226, 6.256, -15.121], [5.143, 0.902, -15.393], [3.667, 2.661, -14.51], [3.489, 6.212, -14.037], [3.642, 9.831, -14.502], [0.353, 8.048, -13.532], [0.538, 4.385, -13.522], [0.25, 0.931, -13.234], [4.221, 8.148, -12.772], [1.941, 2.589, -12.752], [1.879, 9.827, -12.751], [4.386, 4.3, -12.671], [4.298, 1.016, -11.798], [1.482, 6.304, -11.891], [4.404, 3.079, -10.671], [5.678, 5.287, -10.823], [1.382, 8.43, -10.743], [2.574, 10.61, -10.619], [2.696, 5.548, -10.018], [1.417, 2.741, -10.437], [4.419, 8.099, -10.429], [5.695, 0.244, -10.03], [6.025, 3.648, -9.826], [5.969, 8.998, -9.811], [4.448, 6.316, -9.791], [1.298, 0.983, -9.742], [2.904, 3.661, -9.713], [2.912, 8.968, -9.714], [6.115, 3.588, -7.911], [6.126, 8.871, -7.905], [4.626, 6.244, -7.902], [3.051, 3.541, -7.859], [1.511, 0.917, -7.871], [3.021, 8.905, -7.852], [4.694, 0.835, -7.871], [3.107, 1.746, -7.303], [1.517, 4.411, -7.212], [4.59, 4.463, -7.26], [6.205, 7.083, -7.322], [3.107, 7.134, -7.216], [1.49, 9.79, -7.241], [0.005, 1.824, -7.217], [4.595, 9.732, -7.216], [1.641, 6.163, -7.886], [3.086, 7.111, -5.344], [4.608, 9.753, -5.343], [3.088, 1.764, -5.373], [4.608, 4.45, -5.362], [0.02, 7.098, -5.382], [1.521, 9.773, -5.351], [-0.0, 1.796, -5.342], [1.528, 4.433, -5.342], [4.627, 6.221, -4.724], [-0.002, 8.869, -4.719], [4.618, 0.881, -4.718], [-0.012, 3.562, -4.704], [1.546, 6.214, -4.718], [3.063, 8.884, -4.708], [1.54, 0.893, -4.722], [3.078, 3.544, -4.726], [4.614, 6.215, -2.832], [0.0, 8.879, -2.832], [4.614, 0.888, -2.832], [0.0, 3.552, -2.832], [1.538, 6.215, -2.832], [3.076, 8.879, -2.832], [1.538, 0.888, -2.832], [3.076, 3.552, -2.832], [6.152, 5.327, -2.209], [1.538, 7.991, -2.209], [0.0, 0.0, -2.209], [1.538, 2.664, -2.209], [3.076, 5.327, -2.209], [4.614, 7.991, -2.209], [3.076, 10.655, -2.209], [4.614, 2.664, -2.209], [6.152, 5.327, -0.315], [1.538, 7.991, -0.315], [0.0, 0.0, -0.315], [1.538, 2.664, -0.315], [3.076, 5.327, -0.315], [4.614, 7.991, -0.315], [3.076, 10.655, -0.315], [4.614, 2.664, -0.315], [4.614, 6.215, 0.315], [0.0, 8.879, 0.315], [4.614, 0.888, 0.315], [0.0, 3.552, 0.315], [1.538, 6.215, 0.315], [3.076, 8.879, 0.315], [1.538, 0.888, 0.315], [3.076, 3.552, 0.315], [4.614, 6.215, 2.203], [0.0, 8.879, 2.203], [4.614, 0.888, 2.203], [0.0, 3.552, 2.203], [1.538, 6.215, 2.203], [3.076, 8.879, 2.203], [1.538, 0.888, 2.203], [3.076, 3.552, 2.203], [3.076, 7.103, 2.826], [4.614, 9.767, 2.826], [3.076, 1.776, 2.826], [4.614, 4.44, 2.826], [0.0, 7.103, 2.826], [1.538, 9.767, 2.826], [0.0, 1.776, 2.826], [1.538, 4.44, 2.826], [3.076, 7.11, 4.705], [4.617, 9.778, 4.732], [3.077, 1.78, 4.725], [4.614, 4.434, 4.721], [-0.006, 7.104, 4.718], [1.545, 9.756, 4.721], [-0.002, 1.771, 4.708], [1.543, 4.444, 4.72], [4.596, 6.21, 5.337], [0.003, 8.878, 5.364], [4.613, 0.905, 5.382], [0.013, 3.536, 5.335], [1.544, 6.232, 5.34], [3.089, 8.872, 5.367], [1.534, 0.882, 5.336], [3.072, 3.551, 5.385], [0.037, 3.537, 7.208], [1.532, 0.874, 7.203], [4.594, 6.186, 7.214], [1.543, 6.24, 7.222], [6.155, 8.867, 7.251], [4.606, 0.918, 7.29], [3.104, 8.864, 7.265], [3.067, 3.554, 7.292], [-0.001, 5.307, 7.724], [3.079, -0.003, 7.831], [6.123, -0.001, 7.866], [4.642, 7.949, 7.884], [4.651, 2.723, 7.909], [1.539, 2.614, 7.921], [3.047, 5.329, 7.912], [1.546, 8.015, 7.925], [0.186, 5.531, 9.57], [2.64, 10.594, 9.653], [4.887, 3.184, 9.73], [4.976, 7.499, 9.694], [0.199, 0.009, 9.723], [2.544, 5.334, 9.784], [1.681, 8.378, 9.85], [1.638, 2.187, 9.824], [3.209, 7.09, 11.169], [3.09, 3.457, 11.123], [5.836, 1.743, 11.24], [5.867, 8.96, 11.279], [5.417, 5.02, 11.68], [3.507, 0.198, 11.758], [1.031, 3.567, 12.639], [0.849, 6.891, 12.464], [1.16, 0.029, 12.633], [4.096, 8.897, 13.156], [4.102, 1.89, 13.408], [3.876, 5.326, 13.463], [0.245, 8.825, 14.251], [0.296, 1.796, 14.391], [2.624, 3.554, 14.576], [2.612, 7.249, 14.232], [0.252, 5.366, 14.563], [2.72, -0.075, 14.536], [4.975, 7.16, 15.549], [5.101, -0.061, 15.498], [5.052, 3.525, 15.65], [1.893, 8.815, 16.226], [1.943, 1.724, 16.308], [1.96, 5.339, 16.366], [3.331, 7.13, 17.403], [3.351, -0.075, 17.35], [3.33, 3.486, 17.483], [5.751, 8.886, 17.438], [5.756, 1.649, 17.432], [5.736, 5.31, 17.475], [0.944, 7.108, 18.586], [1.117, -0.06, 18.581], [0.932, 3.481, 18.572], [4.066, 8.982, 19.33], [4.03, 1.587, 19.289], [4.035, 5.281, 19.275]]}}, {"contact_face": "(001)", "contact_strains_percent": [6.5, -4.4], "area_angstrom2": 65.5, "formula": "C63Ge30Pt37Si72", "electron_barrier_eV": 1.02, "hole_barrier_eV": 2.12, "interface_energy_J_per_m2": 1.44, "rough_electron_barrier_at_the_opposite_face_eV": 1.22, "k_mesh": [4, 4, 1], "largest_force_eV_per_angstrom": 0.126, "relaxation_settled": true, "thickest_mixed_layer_angstrom": 0.0, "contact_atoms": 67, "contact_atoms_over_3.6_angstrom_from_the_semiconductors": 48, "structure_from_the_learned_potential": {"lattice_angstrom": [[6.152, 0.0, 0.0], [0.0, 10.655, 0.0], [2.424, -0.099, 39.328]], "species": ["Pt", "Pt", "Pt", "Ge", "Ge", "Ge", "Ge", "Ge", "Ge", "Pt", "Pt", "Pt", "Pt", "Pt", "Pt", "Pt", "Si", "Si", "Si", "Si", "Si", "Si", "Si", "Si", "C", "C", "C", "C", "C", "C", "C", "Si", "Si", "Si", "Si", "Si", "Si", "Si", "C", "C", "C", "C", "C", "C", "C", "C", "Si", "Si", "Si", "Si", "Si", "Si", "Si", "Si", "Si", "C", "C", "C", "C", "C", "C", "C", "C", "Si", "Si", "Si", "Si", "Si", "Si", "Si", "Si", "C", "C", "C", "C", "C", "C", "C", "C", "Si", "Si", "Si", "Si", "Si", "Si", "Si", "Si", "C", "C", "C", "C", "C", "C", "C", "C", "Si", "Si", "Si", "Si", "Si", "Si", "Si", "Si", "C", "C", "C", "C", "C", "C", "C", "C", "Si", "Si", "Si", "Si", "Si", "Si", "Si", "Si", "C", "C", "C", "C", "C", "C", "C", "C", "Si", "Si", "Si", "Si", "Si", "Si", "Si", "Si", "C", "C", "C", "C", "C", "C", "C", "C", "Si", "Si", "Si", "Si", "Si", "Si", "Si", "Si", "Pt", "Pt", "Pt", "Pt", "Pt", "Pt", "Ge", "Ge", "Ge", "Ge", "Ge", "Ge", "Pt", "Pt", "Pt", "Pt", "Pt", "Pt", "Ge", "Ge", "Ge", "Ge", "Ge", "Ge", "Pt", "Pt", "Pt", "Pt", "Pt", "Pt", "Ge", "Ge", "Ge", "Ge", "Ge", "Ge", "Pt", "Pt", "Pt", "Pt", "Pt", "Pt", "Ge", "Ge", "Ge", "Ge", "Ge", "Ge", "Pt", "Pt", "Pt"], "cartesian_positions_angstrom": [[0.532, 7.323, -15.433], [0.542, -0.002, -15.44], [0.66, 3.695, -15.387], [4.952, 5.382, -14.853], [5.022, 1.912, -14.638], [4.735, 8.989, -14.611], [2.604, 3.711, -13.597], [1.92, 7.261, -13.396], [1.97, 0.029, -13.353], [0.337, 5.09, -12.808], [0.719, 2.366, -12.746], [3.628, 5.728, -12.732], [5.764, 10.454, -12.681], [5.759, 7.7, -12.577], [3.685, 1.701, -12.522], [3.125, 8.902, -11.81], [1.277, 7.938, -10.668], [3.11, 0.231, -10.548], [4.744, 7.935, -10.428], [1.437, 2.63, -10.488], [-0.003, 5.296, -10.477], [3.074, 5.371, -10.443], [4.541, 2.62, -10.435], [6.116, 10.65, -10.39], [2.998, 3.564, -9.852], [1.525, 6.255, -9.822], [6.081, 3.533, -9.792], [1.525, 0.868, -9.772], [4.626, 6.2, -9.742], [0.012, 8.91, -9.68], [4.619, 0.881, -9.669], [1.529, 6.237, -7.916], [3.047, 3.559, -7.926], [1.546, 0.889, -7.883], [6.127, 3.549, -7.9], [4.617, 6.208, -7.868], [0.022, 8.88, -7.83], [4.612, 0.894, -7.824], [1.517, 4.454, -7.291], [4.59, 4.431, -7.268], [3.075, 7.102, -7.26], [3.066, 1.79, -7.256], [0.008, 1.779, -7.248], [0.002, 7.103, -7.245], [1.565, 9.769, -7.245], [4.631, 9.769, -7.219], [3.109, 8.88, -7.86], [3.075, 7.106, -5.352], [4.616, 9.767, -5.331], [3.071, 1.787, -5.357], [4.604, 4.435, -5.366], [0.002, 7.098, -5.351], [1.551, 9.77, -5.343], [0.004, 1.781, -5.354], [1.532, 4.446, -5.376], [4.611, 6.214, -4.728], [0.007, 8.877, -4.722], [4.612, 0.894, -4.723], [-0.002, 3.557, -4.729], [1.54, 6.216, -4.726], [3.08, 8.877, -4.716], [1.54, 0.89, -4.721], [3.066, 3.558, -4.726], [4.614, 6.215, -2.832], [0.0, 8.879, -2.832], [4.614, 0.888, -2.832], [0.0, 3.552, -2.832], [1.538, 6.215, -2.832], [3.076, 8.879, -2.832], [1.538, 0.888, -2.832], [3.076, 3.552, -2.832], [6.152, 5.327, -2.209], [1.538, 7.991, -2.209], [0.0, 0.0, -2.209], [1.538, 2.664, -2.209], [3.076, 5.327, -2.209], [4.614, 7.991, -2.209], [3.076, 10.655, -2.209], [4.614, 2.664, -2.209], [6.152, 5.327, -0.315], [1.538, 7.991, -0.315], [0.0, 0.0, -0.315], [1.538, 2.664, -0.315], [3.076, 5.327, -0.315], [4.614, 7.991, -0.315], [3.076, 10.655, -0.315], [4.614, 2.664, -0.315], [4.614, 6.215, 0.315], [0.0, 8.879, 0.315], [4.614, 0.888, 0.315], [0.0, 3.552, 0.315], [1.538, 6.215, 0.315], [3.076, 8.879, 0.315], [1.538, 0.888, 0.315], [3.076, 3.552, 0.315], [4.614, 6.215, 2.203], [0.0, 8.879, 2.203], [4.614, 0.888, 2.203], [0.0, 3.552, 2.203], [1.538, 6.215, 2.203], [3.076, 8.879, 2.203], [1.538, 0.888, 2.203], [3.076, 3.552, 2.203], [3.076, 7.103, 2.826], [4.614, 9.767, 2.826], [3.076, 1.776, 2.826], [4.614, 4.44, 2.826], [0.0, 7.103, 2.826], [1.538, 9.767, 2.826], [0.0, 1.776, 2.826], [1.538, 4.44, 2.826], [3.076, 7.094, 4.715], [4.62, 9.768, 4.71], [3.066, 1.781, 4.714], [4.614, 4.435, 4.724], [0.003, 7.097, 4.722], [1.54, 9.763, 4.711], [0.002, 1.778, 4.711], [1.535, 4.45, 4.728], [4.612, 6.208, 5.354], [0.006, 8.874, 5.352], [4.61, 0.902, 5.332], [0.006, 3.546, 5.37], [1.541, 6.224, 5.391], [3.082, 8.871, 5.326], [1.531, 0.883, 5.357], [3.067, 3.555, 5.369], [3.098, 8.861, 7.19], [4.599, 0.91, 7.2], [0.002, 8.868, 7.233], [4.614, 6.195, 7.237], [1.524, 0.861, 7.243], [3.055, 3.566, 7.255], [0.016, 3.55, 7.26], [1.541, 6.233, 7.303], [3.093, 10.643, 7.791], [6.099, 0.001, 7.834], [0.015, 5.318, 7.873], [4.622, 7.957, 7.854], [4.6, 2.693, 7.867], [1.549, 2.624, 7.912], [1.566, 8.034, 7.91], [3.06, 5.335, 7.918], [3.24, 10.314, 9.612], [5.767, 10.393, 9.672], [5.816, 5.305, 9.733], [4.544, 2.876, 9.727], [4.658, 8.238, 9.735], [1.58, 2.371, 9.789], [3.472, 5.347, 9.789], [1.75, 8.297, 9.813], [1.448, 0.191, 10.948], [4.424, 1.004, 11.113], [0.136, 7.17, 11.136], [0.078, 3.448, 11.219], [2.914, 3.626, 11.315], [3.197, 7.13, 11.335], [1.268, 5.362, 12.503], [1.238, 8.988, 12.602], [1.232, 1.783, 12.791], [5.036, 7.155, 13.405], [5.113, 3.568, 13.498], [4.606, 10.628, 13.382], [3.256, 5.283, 14.046], [3.265, 2.014, 14.142], [3.153, 8.698, 14.134], [0.057, 5.385, 14.883], [-0.067, 9.106, 14.788], [-0.049, 1.587, 14.911], [1.878, 3.61, 15.527], [1.905, 7.041, 15.51], [1.965, 0.003, 15.435], [4.258, 5.336, 16.462], [4.222, 8.864, 16.513], [4.215, 1.811, 16.54], [-0.0, 3.537, 17.189], [0.016, 7.188, 17.173], [0.016, -0.049, 17.247], [3.047, 3.61, 17.864], [3.068, 7.056, 17.862], [3.049, 0.018, 17.828], [1.1, 5.342, 18.563], [1.169, 8.88, 18.596], [1.1, 1.768, 18.576], [4.951, 3.554, 19.519], [4.979, 7.107, 19.513], [4.957, 0.006, 19.496], [2.999, 5.327, 20.244], [3.101, 8.888, 20.191], [3.003, 1.785, 20.211], [-0.079, 5.319, 20.903], [-0.032, 8.901, 20.89], [-0.101, 1.769, 20.889], [1.872, 3.542, 21.626], [1.87, 7.136, 21.562], [1.853, -0.009, 21.565], [4.206, 5.395, 22.595], [4.27, 8.897, 22.574], [4.166, 1.726, 22.602], [-0.088, 3.462, 23.24], [-0.02, 7.097, 23.203], [-0.012, 0.082, 23.244]]}, "structure_relaxed_in_r2scan": {"lattice_angstrom": [[6.152, 0.0, 0.0], [0.0, 10.655, 0.0], [2.6, 0.009, 39.379]], "species": ["Pt", "Pt", "Pt", "Ge", "Ge", "Ge", "Ge", "Ge", "Ge", "Pt", "Pt", "Pt", "Pt", "Pt", "Pt", "Pt", "Si", "Si", "Si", "Si", "Si", "Si", "Si", "Si", "C", "C", "C", "C", "C", "C", "C", "Si", "Si", "Si", "Si", "Si", "Si", "Si", "C", "C", "C", "C", "C", "C", "C", "C", "Si", "Si", "Si", "Si", "Si", "Si", "Si", "Si", "Si", "C", "C", "C", "C", "C", "C", "C", "C", "Si", "Si", "Si", "Si", "Si", "Si", "Si", "Si", "C", "C", "C", "C", "C", "C", "C", "C", "Si", "Si", "Si", "Si", "Si", "Si", "Si", "Si", "C", "C", "C", "C", "C", "C", "C", "C", "Si", "Si", "Si", "Si", "Si", "Si", "Si", "Si", "C", "C", "C", "C", "C", "C", "C", "C", "Si", "Si", "Si", "Si", "Si", "Si", "Si", "Si", "C", "C", "C", "C", "C", "C", "C", "C", "Si", "Si", "Si", "Si", "Si", "Si", "Si", "Si", "C", "C", "C", "C", "C", "C", "C", "C", "Si", "Si", "Si", "Si", "Si", "Si", "Si", "Si", "Pt", "Pt", "Pt", "Pt", "Pt", "Pt", "Ge", "Ge", "Ge", "Ge", "Ge", "Ge", "Pt", "Pt", "Pt", "Pt", "Pt", "Pt", "Ge", "Ge", "Ge", "Ge", "Ge", "Ge", "Pt", "Pt", "Pt", "Pt", "Pt", "Pt", "Ge", "Ge", "Ge", "Ge", "Ge", "Ge", "Pt", "Pt", "Pt", "Pt", "Pt", "Pt", "Ge", "Ge", "Ge", "Ge", "Ge", "Ge", "Pt", "Pt", "Pt"], "cartesian_positions_angstrom": [[0.49, 7.197, -15.392], [0.475, 0.072, -15.455], [0.525, 3.643, -15.447], [4.875, 5.376, -14.861], [4.858, 1.882, -14.698], [4.76, 8.961, -14.604], [2.442, 3.605, -13.738], [2.173, 7.265, -13.56], [1.883, 0.044, -13.37], [0.349, 5.102, -12.867], [0.589, 2.334, -12.738], [3.573, 5.464, -12.767], [5.682, 10.411, -12.683], [5.966, 7.714, -12.624], [3.627, 1.744, -12.534], [3.148, 8.941, -11.852], [1.318, 7.928, -10.697], [3.137, 0.295, -10.61], [4.834, 7.898, -10.57], [1.451, 2.619, -10.511], [0.026, 5.295, -10.526], [3.091, 5.337, -10.445], [4.55, 2.601, -10.456], [6.125, 10.646, -10.395], [3.014, 3.546, -9.839], [1.548, 6.243, -9.828], [6.093, 3.536, -9.815], [1.543, 0.867, -9.772], [4.646, 6.202, -9.781], [0.028, 8.899, -9.695], [4.639, 0.876, -9.66], [1.53, 6.222, -7.941], [3.05, 3.555, -7.936], [1.551, 0.895, -7.905], [6.129, 3.546, -7.924], [4.638, 6.206, -7.913], [0.016, 8.863, -7.865], [4.619, 0.898, -7.841], [1.52, 4.447, -7.284], [4.595, 4.435, -7.274], [3.083, 7.093, -7.278], [3.072, 1.787, -7.247], [0.013, 1.778, -7.241], [0.01, 7.1, -7.243], [1.544, 9.773, -7.238], [4.631, 9.765, -7.222], [3.09, 8.88, -7.668], [3.078, 7.087, -5.353], [4.62, 9.771, -5.324], [3.07, 1.787, -5.363], [4.606, 4.435, -5.378], [0.005, 7.093, -5.36], [1.538, 9.776, -5.333], [0.006, 1.785, -5.36], [1.532, 4.44, -5.382], [4.615, 6.211, -4.724], [0.004, 8.874, -4.718], [4.613, 0.894, -4.719], [-0.004, 3.556, -4.724], [1.541, 6.212, -4.723], [3.075, 8.871, -4.718], [1.539, 0.89, -4.714], [3.07, 3.556, -4.723], [4.614, 6.215, -2.832], [0.0, 8.879, -2.832], [4.614, 0.888, -2.832], [0.0, 3.552, -2.832], [1.538, 6.215, -2.832], [3.076, 8.879, -2.832], [1.538, 0.888, -2.832], [3.076, 3.552, -2.832], [6.152, 5.327, -2.209], [1.538, 7.991, -2.209], [0.0, 0.0, -2.209], [1.538, 2.664, -2.209], [3.076, 5.327, -2.209], [4.614, 7.991, -2.209], [3.076, 10.655, -2.209], [4.614, 2.664, -2.209], [6.152, 5.327, -0.315], [1.538, 7.991, -0.315], [0.0, 0.0, -0.315], [1.538, 2.664, -0.315], [3.076, 5.327, -0.315], [4.614, 7.991, -0.315], [3.076, 10.655, -0.315], [4.614, 2.664, -0.315], [4.614, 6.215, 0.315], [0.0, 8.879, 0.315], [4.614, 0.888, 0.315], [0.0, 3.552, 0.315], [1.538, 6.215, 0.315], [3.076, 8.879, 0.315], [1.538, 0.888, 0.315], [3.076, 3.552, 0.315], [4.614, 6.215, 2.203], [0.0, 8.879, 2.203], [4.614, 0.888, 2.203], [0.0, 3.552, 2.203], [1.538, 6.215, 2.203], [3.076, 8.879, 2.203], [1.538, 0.888, 2.203], [3.076, 3.552, 2.203], [3.076, 7.103, 2.826], [4.614, 9.767, 2.826], [3.076, 1.776, 2.826], [4.614, 4.44, 2.826], [0.0, 7.103, 2.826], [1.538, 9.767, 2.826], [0.0, 1.776, 2.826], [1.538, 4.44, 2.826], [3.073, 7.093, 4.711], [4.622, 9.772, 4.714], [3.064, 1.775, 4.728], [4.615, 4.435, 4.726], [0.01, 7.092, 4.719], [1.54, 9.763, 4.715], [-0.001, 1.775, 4.724], [1.537, 4.44, 4.731], [4.612, 6.212, 5.334], [0.006, 8.867, 5.342], [4.609, 0.897, 5.352], [0.001, 3.543, 5.368], [1.544, 6.212, 5.37], [3.088, 8.874, 5.313], [1.526, 0.876, 5.37], [3.073, 3.549, 5.366], [3.107, 8.867, 7.175], [4.593, 0.895, 7.235], [0.009, 8.851, 7.224], [4.615, 6.189, 7.216], [1.517, 0.867, 7.271], [3.066, 3.555, 7.264], [0.009, 3.554, 7.27], [1.554, 6.214, 7.275], [3.075, 10.636, 7.818], [6.099, -0.032, 7.856], [0.017, 5.331, 7.847], [4.62, 7.951, 7.837], [4.605, 2.678, 7.897], [1.544, 2.642, 7.909], [1.592, 8.005, 7.86], [3.072, 5.324, 7.895], [3.138, 10.333, 9.668], [5.785, 10.329, 9.694], [5.83, 5.439, 9.703], [4.581, 2.73, 9.783], [4.627, 8.208, 9.722], [1.567, 2.478, 9.794], [3.493, 5.382, 9.762], [1.862, 8.227, 9.727], [1.388, 0.353, 10.988], [4.493, 0.875, 11.149], [0.209, 7.338, 11.098], [0.086, 3.605, 11.183], [2.995, 3.667, 11.282], [3.232, 7.119, 11.365], [1.207, 5.476, 12.524], [1.306, 9.112, 12.636], [1.214, 1.966, 12.812], [5.005, 7.208, 13.366], [5.062, 3.699, 13.446], [4.766, 10.698, 13.482], [3.164, 5.322, 14.032], [3.282, 2.076, 14.094], [3.203, 8.842, 14.154], [0.043, 5.483, 14.882], [-0.002, 9.03, 14.829], [-0.037, 1.804, 14.934], [1.902, 3.655, 15.545], [1.943, 7.158, 15.514], [1.98, 0.101, 15.46], [4.258, 5.408, 16.485], [4.271, 8.942, 16.525], [4.227, 1.873, 16.546], [0.045, 3.676, 17.222], [0.064, 7.222, 17.2], [0.094, 0.06, 17.21], [3.1, 3.654, 17.884], [3.126, 7.167, 17.892], [3.15, 0.064, 17.888], [1.182, 5.437, 18.585], [1.207, 8.964, 18.581], [1.178, 1.864, 18.562], [5.0, 3.642, 19.536], [5.022, 7.189, 19.534], [5.026, 0.079, 19.522], [3.061, 5.434, 20.278], [3.077, 8.955, 20.273], [3.057, 1.861, 20.238], [-0.008, 5.413, 20.898], [-0.005, 8.975, 20.859], [-0.023, 1.85, 20.867], [1.97, 3.631, 21.636], [1.952, 7.205, 21.652], [1.947, 0.084, 21.602], [4.31, 5.455, 22.62], [4.324, 8.987, 22.648], [4.305, 1.816, 22.618], [0.028, 3.585, 23.204], [0.075, 7.245, 23.265], [0.118, 0.073, 23.244]]}}], "notes_on_the_results": {"notes": ["the search could add or remove atoms at the chemical potentials given, as if from a reservoir, and the interface energy includes what that gained; had the two crystals been their only source, with pure elements left over, the same cells would give 2.05 J/m², or less if those elements reacted in turn"]}, "run_times": ["structure search with the learned potential PET-MAD, 2 runs (188 to 202 atoms): 928 to 1,018 s each on 16 vCPUs (AMD EPYC, Intel Xeon).", "r²SCAN relaxation in our DFT code, 2 runs (188 to 202 atoms): 334 to 810 s each on 16 vCPUs (AMD EPYC).", "r²SCAN single point in our DFT code (188 atoms): 1,390 s on 16 vCPUs (Intel Xeon).", "r²SCAN single point in our DFT code (202 atoms): 398 s on 16 vCPUs (Intel Xeon)."]}